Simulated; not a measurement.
{"formula": "SrWO4", "space_group": "I4_1/a", "property": "barrier to an ion's migration", "of": {"ion": "Sr", "charge": 2, "mechanism": "vacancy", "path": "the easiest"}, "method": {"name": "HSE06 in a supercell, on paths from nudged elastic bands in the learned potential PET-MAD", "program": "The DFT code, with UPET 0.3.1 and ASE 3.30 for the paths", "known_error": "In our tests on 21 barriers of charged defects in insulators, nearly all of them vacancies, HSE06 missed the measured one by 0.16 eV on average and was too low in 17, where r²SCAN missed by 0.13 eV."}, "notes": ["The barrier is the least energy, above the lowest form of one isolated vacancy, at which the hops that were found join into an endless path. The energy to make the vacancy, its binding to other defects, and zero-point motion are left out.", "The supercell has 96 atoms and repeats every 10.9 Å, with the crystal's lattice held. The vacancy is made by removing Sr²⁺, against a uniform background charge, so no polaron goes with it. The lattice is r²SCAN's, and HSE06's own could give another barrier. The potential has no notion of charge, so its own energies may be those of another charge.", "The potential's own values and the size corrections come from structures that the learned potential PET-MAD relaxed and DFT didn't. The potential was trained on r²SCAN, and has no notion of charge.", "Each energy has its own size correction, for the strain between the defect and its periodic copies, which the potential finds in a cell of 192 atoms. By a sum over point charges, the charge's interaction with its copies makes the barrier too high by about 0.6 eV divided by the static permittivity, which wasn't calculated.", "HSE06 samples the supercell's whole zone with one special k-point.", "Fixed settings of the search for hops, unless a run says otherwise: BFGS relaxes the defect's forms to 0.015 eV/Å or for 150 steps, whichever comes first. A band starts with 5 to 9 images between its ends, and has springs of 1 eV/Å² and the improved tangent. FIRE moves it to 0.3 eV/Å or for 25 steps, and then, with its top image climbing and looser limits for the others, to 0.04 eV/Å or for 80 steps. A band that passes a resting place is split there. A top image that hasn't settled is then moved on its own, by BFGS. A hop is given up if its ends relax to other places, if over 0.12 eV/Å is left on its top image, or if an atom jumps over 2.2 Å between images. In a larger cell BFGS relaxes each form and saddle to 0.01 eV/Å or for 110 steps, with a saddle kept from moving along its band. Any band still running 120 minutes into the search is stopped, and so is any relaxation at 180 minutes.", "Fixed settings of DFT's correction of a hop: it takes up to 10 quasi-Newton steps, which start from the potential's force constants and move no atom over 0.2 Å. They end once the next is predicted to change the energy by under 0.02 eV, or 0.06 after the last that is allowed, and that change is added. A saddle whose first forces reach 0.15 eV/Å (rms) is also tested by a step off it, if any step is left. HSE06 takes its own such steps after the semilocal functional's, from that one's geometry and force constants wherever it has settled the cell.", "The values leave out spin–orbit coupling.", "The remaining notes are on the crystal's structure and ground state.", "In a wide-gap oxide of Ti, V, Nb, Ta, Mo or W, the gap in r²SCAN is typically 0 to 15% below the measured edge of absorption, by our tests."], "caution": "Some of these results are doubtful; see the notes after them.", "values": {"barrier_eV": 1.7, "path_crosses_the_crystal": "in all three directions", "hops_calculated_in_DFT": [{"between": "two Sr sites", "length_Å": 4.03, "direction": "along ⟨201⟩", "saddle_above_the_lowest_form_eV": 1.7}], "neighbours_of_the_moving_ion": {"at_the_limiting_saddle": "4 O at 2.26 to 2.54 Å", "nearest_other_atom_there": "O at 3.15 Å", "nearest_O_there_had_they_not_moved": "1.62 to 2.63 Å", "nearest_O_when_it_is_on_its_lattice_site": "8 at 2.58 to 2.62 Å"}, "size_correction_in_the_barrier_eV": -0.1, "by_the_learned_potential_alone": {"barrier_eV": 1.74, "energies_along_the_limiting_hop_without_size_correction_eV": [0.0, 0.31, 0.89, 1.47, 1.84, 1.44, 0.84, 0.29, 0.01], "limiting_hop_bows_by_Å": 0.2}}, "structure": {"origin_choice": 2, "cell": {"a": 5.431, "c": 11.93}, "sites": [["Sr", "4a", 0, 0.25, 0.125], ["W", "4b", 0, 0.25, 0.625], ["O", "16f", 0.1411, 0.015, 0.7076]], "relaxed_in": "r²SCAN", "starting_structure": "a calculated one from the Materials Project"}, "ground_state": {"method": "r²SCAN", "program": "dft", "energy_above_hull_meV_per_atom": 0, "magnetic_order": "none"}, "notes_on_the_results": {"notes": ["For comparison, r²SCAN by the DFT code puts the limiting saddle 1.82 eV above the same form of the vacancy, with the same correction for the cell's size, where HSE06 has 1.70.", "On the vacancy as r²SCAN had relaxed it, HSE06 found forces of 0.37 eV/Å (rms), and took 1 step, which moved atoms by up to 0.02 Å. On the saddle as r²SCAN had relaxed it, HSE06 found forces of 0.37 eV/Å (rms), and took 1 step, which moved atoms by up to 0.04 Å.", "In the supercell the potential has 1.84 eV for the saddle that limits its own easiest path, and on the same structures, with no atom moved, a second potential, PET-OMat, has 1.85 eV.", "The search follows a limited number of forms and hops, and can miss a lower path. Of 2 candidate hops, 1 was followed to a saddle."]}, "run_times": {"this_property": ["HSE06 single point, 6 runs: from 8 s (12 atoms, 16 k-points) to 87 s (95 atoms, 1 k-point, charged cell) on 16 vCPUs (AMD EPYC), summing to 6.7 min.", "r²SCAN single point, 5 runs: from 4 s (12 atoms, 16 k-points) to 37 s (95 atoms, 1 k-point, charged cell) on 4 vCPUs (AMD EPYC), summing to 2.4 min.", "The learned potential PET-MAD, relaxations and nudged elastic bands for a vacancy's hops (95 atoms, at least 1 path, minima and saddles relaxed again with 191 atoms): 3.7 min on 16 vCPUs (Intel Xeon).", "The learned potential PET-MAD, finite-difference Hessian to precondition DFT's steps, 2 runs (95 atoms): 99 s to 1.7 min each on 4 vCPUs (Intel Xeon).", "Together these used 3.1 vCPU-hours."]}}